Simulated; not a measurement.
{"material": "amorphous SiO₂/largely crystalline HfO₂ with an oxide layer of 50% Al and 50% Dy", "family": "dipole layers between amorphous silica and largely crystalline hafnia", "design": {"dopant": "Al", "codopant": "Dy", "share": 50}, "added_cations_1e14_per_cm2": {"Al": 3.63, "Dy": 3.63}, "method": "Learned potentials made this structure. NEP89 quenched the two films, and PET-MAD relaxed them, and then, with every mass set to 25 u, melted the middle of the stack at 5000 K, held it at 3200 K for 4.5 ps, cooled it to 1400 K in 9 ps and then to 100 K, and relaxed it. r²SCAN in our DFT code at 500 eV (PAW, Γ point, dipole correction) then relaxed it for up to 12 steps, towards 0.12 eV/Å. Atoms tagged 0 stayed where the potentials put them, and those tagged 2 moved as one body. The undoped stacks' and crystalline oxides' values were calculated beforehand in our DFT code, with the same PAW files. A threshold shift is the vacuum step of a blank, which is the same stack with a layer of HfO₂, less this stack's. The learned potential is poor for open 4f shells, so it melted Y in place of Dy, and only the DFT relaxation tells the two apart. There Dy is trivalent, with its 4f electrons held in the core, so their levels are left out of the gap.", "check_against_measurements": "This method missed its check: for six elements, differences between mean shifts were 0.32 V off, where 0.25 was allowed and predicting no change gives 0.44. That supports a large change's direction, and not its size. The other quantities are unchecked. Measured with Al alone, in other stacks: +40 mV for each 10¹⁴/cm² (Suarez-Segovia et al., IEEE Electron Device Letters), and +0.12 V for 0.56 nm of its oxide (Zheng et al., IEEE Transactions on Electron Devices, 2022). Measured with Dy alone, in other stacks: about −0.25 V from a 1 nm cap, of which an unknown share reached the interface (Van Elshocht et al., Journal of Vacuum Science and Technology B 27, 209, 2009).", "limits": "There is no silicon channel, gate metal or fixed charge, and the layer was put at the interface by hand. The potentials have no explicit long-range electrostatics. PET-MAD's energies favour large dipoles more than r²SCAN's do, so it probably exaggerates differences between layers. The slab's free faces can set its gap. The melt's height is fixed by an assumed volume for each oxide, which the added thickness mostly repeats.", "note": "This is one small glass. Its step scatters from glass to glass by 0.6 to 1.2 V, depending on the layer, so only the mean of many is a prediction. A state's shares are as our DFT code divides it among the atoms, and another division would give other shares.", "caution": "Some of these results are doubtful; see the notes after them.", "zero_of_the_shifts": "The blank only adds HfO₂ to HfO₂, which should shift nothing, yet its vacuum step lies 0.26 ± 0.05 V from that of the stack with no layer, for an unknown cause. So the zero of these shifts is unsure by about that much, and those from the blank were mostly more negative than the measured ones. This layer's mean shift is negative from the blank and positive from the stack with no layer, so the calculation doesn't show which way it moves a threshold.", "threshold_shift_of_all_cells_V": {"mean": -0.203, "standard_error": 0.077, "cells": 127, "mean_from_the_stack_with_no_layer": 0.067}, "r2SCAN": {"vacuum_step_hafnia_less_silica_eV": -1.388, "slab_gap_eV": 3.673, "highest_filled_state_shares": {"O": 0.95, "Si": 0.01, "Hf": 0.02, "Al": 0.02, "Dy": 0.0}, "lowest_empty_state_shares": {"O": 0.36, "Si": 0.0, "Hf": 0.64, "Al": 0.0, "Dy": 0.0}, "threshold_shift_V": 0.934, "largest_force_left_eV_per_angstrom": 0.059, "dopants": {"Al": {"effective_coordination_number": 4.38, "oxygen_bond_angstrom": 1.808, "share_of_its_oxygens_on_Si": 0.67, "share_of_its_oxygens_on_Hf": 0.4}, "Dy": {"effective_coordination_number": 4.48, "oxygen_bond_angstrom": 2.224, "share_of_its_oxygens_on_Si": 0.67, "share_of_its_oxygens_on_Hf": 0.28}}, "Si_O_Si_bridges": 38, "oxygens_on_one_Si": 20, "O_O_bonds": 0}, "structure_from_the_learned_potentials": {"cell_angstrom": [10.5, 10.5, 29.0], "elements": "O O Si Si Si O O O Si O O Si O O Si O Si O Si Si O O O O O Si O Si O O O O Si O Si Si O O Si O O O O Si O O O O O O Si O O Si O O O O O O Si O Si O Si Si O O O Si Si O O O O O O O Hf O O Hf O Hf O Hf Hf O Hf O Hf Hf O O Hf O O O Hf O O O O O O Hf O O Hf O O Hf O O Hf O Hf O Hf O Hf Hf Hf O Hf O Hf O O O Hf O O O O O O O O O Hf O O Hf O Al O O O Al O O Al O O Dy Dy O O Dy Al O Dy O", "tags": "11100011100110011011101000011110000000100010011110101111001111101011100022111121112122111221121122212221122111211111211112212211121212112211111211111111111111111111", "positions_angstrom": [[3.966, 9.199, 10.283], [9.71, 1.293, 9.971], [4.268, 2.924, 13.997], [5.177, 0.056, 6.87], [10.236, 8.836, 7.255], [8.065, 0.122, 8.569], [0.172, 1.542, 12.409], [1.687, 0.023, 10.353], [4.956, 2.072, 10.983], [1.141, 4.42, 7.649], [4.697, 5.555, 5.689], [10.434, 2.335, 10.98], [9.324, 5.862, 13.198], [2.021, 5.082, 5.284], [1.091, 3.98, 6.083], [1.14, 6.964, 14.809], [2.668, 9.527, 11.231], [6.965, 6.523, 6.832], [9.228, 10.275, 9.65], [4.94, 4.771, 9.536], [1.025, 6.114, 9.507], [5.476, 10.496, 8.432], [8.117, 6.692, 9.31], [4.266, 1.364, 6.47], [8.49, 2.088, 6.84], [3.159, 6.142, 5.815], [2.283, 10.496, 5.499], [5.401, 9.904, 9.929], [9.74, 3.774, 11.102], [1.337, 2.611, 10.169], [5.627, 6.106, 10.221], [9.384, 10.019, 6.459], [2.674, 8.983, 6.013], [4.204, 9.258, 6.59], [2.622, 1.268, 6.483], [8.585, 3.684, 6.496], [8.774, 4.814, 7.676], [2.877, 6.382, 7.402], [2.204, 1.371, 9.618], [6.706, 0.15, 6.263], [2.934, 7.616, 5.131], [1.292, 8.655, 6.844], [3.572, 6.867, 14.933], [8.154, 0.487, 6.991], [1.854, 2.555, 5.904], [8.96, 9.541, 11.038], [3.326, 4.839, 9.385], [4.752, 2.421, 12.544], [5.498, 3.48, 10.353], [9.471, 7.399, 7.063], [8.096, 6.938, 13.339], [7.084, 4.106, 5.905], [6.433, 8.651, 10.067], [7.435, 2.523, 14.972], [10.125, 10.274, 14.661], [7.7, 6.982, 11.729], [10.009, 3.853, 5.65], [5.543, 4.683, 8.053], [1.616, 8.458, 11.804], [7.805, 9.171, 16.114], [9.228, 9.073, 15.264], [5.763, 3.034, 14.884], [2.396, 7.934, 15.307], [2.164, 1.002, 8.042], [6.86, 7.142, 10.342], [2.068, 5.464, 8.465], [0.826, 4.211, 14.359], [3.702, 1.731, 10.037], [5.822, 0.686, 10.872], [8.352, 6.4, 7.695], [6.032, 5.204, 6.579], [10.206, 9.215, 8.836], [9.376, 3.386, 22.225], [1.871, 10.247, 21.606], [7.561, 9.212, 20.151], [2.228, 3.284, 18.215], [10.257, 8.678, 19.657], [1.842, 5.399, 16.614], [3.313, 8.647, 22.054], [5.048, 8.837, 16.787], [7.487, 4.706, 19.937], [8.61, 9.147, 18.256], [9.955, 8.73, 23.869], [5.897, 3.857, 20.81], [1.901, 1.652, 23.531], [3.082, 1.61, 21.868], [6.174, 10.481, 16.171], [5.002, 5.786, 20.996], [5.748, 3.543, 17.105], [4.13, 3.429, 22.02], [8.688, 1.468, 22.02], [0.634, 0.056, 19.867], [2.629, 8.234, 20.039], [6.812, 4.803, 22.765], [5.933, 0.004, 20.911], [4.529, 6.795, 18.439], [9.767, 7.08, 21.983], [7.214, 7.794, 23.796], [5.938, 6.667, 22.844], [2.476, 10.49, 18.429], [9.882, 10.222, 21.729], [1.506, 3.602, 21.731], [1.982, 8.698, 23.684], [6.908, 2.048, 21.145], [3.218, 10.474, 12.402], [0.628, 6.973, 23.444], [1.725, 6.862, 21.746], [9.868, 1.718, 20.128], [6.102, 7.482, 19.792], [2.195, 5.28, 19.878], [1.894, 5.078, 23.754], [3.473, 1.715, 18.574], [10.26, 2.06, 16.311], [9.473, 5.531, 16.128], [9.117, 1.811, 17.787], [7.457, 0.96, 14.83], [8.721, 5.29, 21.985], [7.685, 7.269, 18.468], [0.78, 3.555, 19.746], [9.684, 3.664, 18.445], [0.663, 6.959, 20.03], [3.025, 5.223, 22.045], [0.513, 3.435, 23.425], [2.179, 7.925, 16.961], [8.384, 8.59, 22.391], [9.897, 1.47, 23.713], [3.549, 8.741, 18.235], [10.138, 5.199, 20.466], [7.586, 2.751, 16.637], [7.381, 10.384, 22.389], [3.188, 5.163, 18.047], [9.918, 5.261, 23.766], [7.561, 0.378, 17.978], [5.398, 8.438, 21.607], [7.427, 6.938, 21.379], [5.157, 9.331, 19.369], [3.943, 6.814, 23.106], [4.309, 0.071, 22.292], [5.169, 10.275, 14.562], [4.397, 4.793, 16.477], [8.618, 5.379, 18.098], [4.543, 1.421, 20.208], [1.933, 1.778, 20.151], [0.689, 10.32, 23.319], [3.497, 4.307, 14.021], [0.394, 6.659, 16.517], [4.956, 1.531, 17.18], [10.48, 6.399, 18.246], [9.95, 8.247, 16.478], [3.582, 0.032, 14.064], [2.432, 9.44, 14.802], [8.9, 8.32, 13.797], [9.647, 4.741, 14.55], [8.52, 3.416, 14.239], [4.831, 3.746, 18.934], [9.929, 5.806, 10.855], [5.568, 6.778, 15.984], [3.192, 1.765, 14.552], [6.901, 6.635, 14.316], [0.774, 1.978, 14.524], [2.264, 5.309, 14.824], [6.873, 5.203, 17.118], [10.448, 9.72, 12.511], [10.124, 0.074, 18.119]]}, "structure_after_r2SCAN": {"cell_angstrom": [10.5, 10.5, 29.0], "elements": "O O Si Si Si O O O Si O O Si O O Si O Si O Si Si O O O O O Si O Si O O O O Si O Si Si O O Si O O O O Si O O O O O O Si O O Si O O O O O O Si O Si O Si Si O O O Si Si O O O O O O O Hf O O Hf O Hf O Hf Hf O Hf O Hf Hf O O Hf O O O Hf O O O O O O Hf O O Hf O O Hf O O Hf O Hf O Hf O Hf Hf Hf O Hf O Hf O O O Hf O O O O O O O O O Hf O O Hf O Al O O O Al O O Al O O Dy Dy O O Dy Al O Dy O", "tags": "11100011100110011011101000011110000000100010011110101111001111101011100022111121112122111221121122212221122111211111211112212211121212112211111211111111111111111111", "positions_angstrom": [[4.043, 9.256, 10.393], [9.752, 1.294, 9.942], [4.46, 2.983, 13.958], [5.177, 0.056, 6.87], [10.236, 8.836, 7.255], [8.065, 0.122, 8.569], [0.214, 1.644, 12.357], [1.727, 0.038, 10.376], [5.027, 2.091, 10.948], [1.141, 4.42, 7.649], [4.697, 5.555, 5.689], [10.455, 2.391, 10.912], [9.493, 5.949, 13.112], [2.021, 5.082, 5.284], [1.091, 3.98, 6.083], [1.386, 7.026, 14.752], [2.72, 9.575, 11.288], [6.965, 6.523, 6.832], [9.235, 10.283, 9.638], [4.945, 4.799, 9.532], [1.042, 6.154, 9.488], [5.476, 10.496, 8.432], [8.128, 6.692, 9.305], [4.266, 1.364, 6.47], [8.49, 2.088, 6.84], [3.159, 6.142, 5.815], [2.283, 10.496, 5.499], [5.459, 9.927, 9.936], [9.737, 3.817, 10.996], [1.371, 2.636, 10.122], [5.648, 6.128, 10.223], [9.384, 10.019, 6.459], [2.674, 8.983, 6.013], [4.204, 9.258, 6.59], [2.622, 1.268, 6.483], [8.585, 3.684, 6.496], [8.774, 4.814, 7.676], [2.877, 6.382, 7.402], [2.239, 1.382, 9.614], [6.706, 0.15, 6.263], [2.934, 7.616, 5.131], [1.292, 8.655, 6.844], [3.821, 6.924, 14.881], [8.154, 0.487, 6.991], [1.854, 2.555, 5.904], [8.974, 9.563, 11.033], [3.33, 4.848, 9.389], [4.882, 2.415, 12.518], [5.525, 3.507, 10.326], [9.471, 7.399, 7.063], [8.255, 7.007, 13.29], [7.084, 4.106, 5.905], [6.478, 8.663, 10.04], [7.636, 2.595, 14.859], [10.364, 10.307, 14.586], [7.748, 7.014, 11.715], [10.009, 3.853, 5.65], [5.543, 4.683, 8.053], [1.688, 8.486, 11.841], [8.052, 9.25, 16.05], [9.461, 9.115, 15.191], [5.964, 3.094, 14.803], [2.648, 7.971, 15.286], [2.164, 1.002, 8.042], [6.885, 7.156, 10.342], [2.068, 5.464, 8.465], [1.012, 4.269, 14.218], [3.739, 1.723, 10.054], [5.912, 0.718, 10.84], [8.352, 6.4, 7.695], [6.032, 5.204, 6.579], [10.206, 9.215, 8.836], [9.65, 3.45, 22.128], [2.144, 10.31, 21.51], [7.85, 9.275, 20.073], [2.486, 3.348, 18.128], [10.559, 8.744, 19.552], [2.035, 5.391, 16.495], [3.586, 8.711, 21.958], [5.288, 8.915, 16.687], [7.746, 4.764, 19.848], [8.867, 9.221, 18.179], [10.228, 8.794, 23.773], [6.159, 3.902, 20.714], [2.174, 1.715, 23.435], [3.355, 1.674, 21.772], [6.404, 10.554, 16.066], [5.278, 5.852, 20.898], [5.98, 3.604, 17.023], [4.404, 3.492, 21.924], [8.961, 1.531, 21.924], [0.91, 0.125, 19.77], [2.954, 8.296, 19.972], [7.085, 4.866, 22.669], [6.211, 0.056, 20.815], [4.796, 6.85, 18.327], [10.041, 7.144, 21.887], [7.487, 7.857, 23.7], [6.212, 6.73, 22.748], [2.747, 10.545, 18.352], [10.155, 10.285, 21.633], [1.779, 3.666, 21.635], [2.255, 8.762, 23.588], [7.181, 2.11, 21.042], [3.144, 10.583, 12.476], [0.901, 7.037, 23.348], [1.998, 6.926, 21.65], [10.171, 1.796, 20.066], [6.36, 7.517, 19.705], [2.455, 5.357, 19.768], [2.167, 5.141, 23.658], [3.734, 1.781, 18.49], [10.471, 2.158, 16.15], [9.696, 5.578, 16.029], [9.361, 1.881, 17.638], [7.691, 1.032, 14.732], [8.994, 5.354, 21.889], [7.943, 7.332, 18.383], [1.024, 3.604, 19.655], [9.921, 3.706, 18.356], [0.926, 7.008, 19.938], [3.298, 5.287, 21.949], [0.786, 3.499, 23.329], [2.432, 7.884, 16.953], [8.657, 8.653, 22.295], [10.17, 1.534, 23.616], [3.825, 8.804, 18.15], [10.408, 5.252, 20.379], [7.812, 2.817, 16.523], [7.654, 10.447, 22.292], [3.399, 5.238, 17.922], [10.191, 5.324, 23.669], [7.809, 0.452, 17.895], [5.671, 8.502, 21.511], [7.7, 7.004, 21.285], [5.452, 9.376, 19.262], [4.216, 6.877, 23.01], [4.582, 0.134, 22.196], [5.393, 10.372, 14.451], [4.623, 4.83, 16.387], [8.857, 5.433, 18.006], [4.814, 1.476, 20.114], [2.211, 1.851, 20.058], [0.962, 10.384, 23.222], [3.686, 4.363, 13.932], [0.621, 6.69, 16.435], [5.211, 1.574, 17.099], [10.718, 6.435, 18.164], [10.188, 8.284, 16.401], [3.769, 0.111, 14.072], [2.717, 9.51, 14.918], [9.067, 8.385, 13.729], [9.838, 4.798, 14.44], [8.669, 3.53, 14.118], [5.08, 3.791, 18.849], [9.926, 5.859, 10.794], [5.789, 6.833, 15.963], [3.405, 1.843, 14.577], [7.108, 6.678, 14.306], [1.031, 2.027, 14.388], [2.447, 5.356, 14.712], [7.096, 5.256, 17.067], [10.544, 9.838, 12.414], [10.374, 0.166, 18.031]]}, "notes_on_the_results": {"known_limit": "Where our DFT code holds a lanthanide's 4f shell in the core, it uses pslibrary's PAW files with an added f projector. That projector was set by agreement with VASP, so a repeat in VASP isn't wholly independent. "}, "run_times": ["melt and quench of 2 cells with the learned potential PET-MAD, 64 runs (164 atoms): 2,225 to 6,183 s each on 4 vCPUs (AMD EPYC, Intel Xeon).", "r²SCAN relaxation in our DFT code, 128 runs (164 atoms): 113 to 864 s each on 16 vCPUs (AMD EPYC, Intel Xeon).", "HSE06 single point in our DFT code, 4 runs (164 atoms): 510 to 821 s each on 16 vCPUs (AMD EPYC, Intel Xeon)."]}